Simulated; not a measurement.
{"material": "amorphous Hf₅₃Al₂₅Zr₂₂ oxide", "nominal_atomic_percent": {"Al": 8.7, "Hf": 18.43, "O": 65.22, "Zr": 7.65}, "how_its_cells_were_made": "The learned potential PET-MAD-S 1.6 cooled 6 melts of about 100 atoms (starting temperature 4200 to 4500 K) at 93 to 99 K/ps, with its pressure corrected to DFT's, to 45% of their starting temperature, and then to 300 K in a few ps. VASP, in r²SCAN+rVV10 without spin, then relaxed each glass's atoms and volume at 0 K. Springs kept the hot anions from pairing. So fast a quench leaves more disorder than a real glass has, and the composition may really crystallise or unmix.", "cells": 6, "density": {"method": "The volume that VASP's r²SCAN+rVV10 gave after the learned potential's quench.", "known_error": "It was 4% from the measured density (root mean square) in 45 oxide glasses and dense films.", "g_per_cm3": 7.3}, "thermal_conductivity": {"method": "Calculated by the harmonic theory of Allen and Feldman, in r²SCAN+rVV10 without spin, by our plane-wave PAW DFT code. That relaxed each cell's atoms again at its volume, to 0.003 eV/Å, and found its force constants by perturbation theory, at 500 eV and Γ. They were interpolated to 4×4×4 wavevectors, with the long-ranged forces of the Born charges. A mode's diffusivity sums its couplings to the others by the heat flux, and we gave that sum's delta function a Gaussian's standard deviation of 1.2 to 1.3 meV, which is four spacings of the lower half of the modes. The modes have Bose–Einstein statistics, and the structure is frozen at every temperature. Anharmonicity, the long free paths of sound waves, any electrons' heat and a film's interfaces are left out.", "known_error": "It usually reads low, and it failed its check on films. For about 55 bulk oxide glasses at room temperature, it gave a median 0.8 of the measured value, and 0.65 to 1.1 for eight in ten. About a quarter of those were measured as diffusivities, which we multiplied by our own heat capacities. For 19 oxide and nitride films the median was 0.8 too, but that range was 0.5 to 1.6, and it predicted the changes between one laboratory's films no better than assuming none. In–Zn and In–Ga–Zn oxides read 0.45 to 0.75, and no oxide of Hf or Zr could be checked. Other temperatures are nearly unchecked, and the cold values can be much lower still, as Si₃N₄'s was at 100 K.", "numerical_tests": "In tests on three to fourteen oxide cells each, other k-points, a higher cutoff or HSE06 moved the value at 300 K by under 2%. Twice the atoms moved Al₂O₃'s by 2%, and SiO₂'s by −1 ± 8%. VASP's force constants, with our own sum, agreed within 3% in two cells.", "at_300_k_w_per_m_k": 0.896, "its_standard_error_over_the_cells": 0.01, "by_cell_at_300_k_w_per_m_k": {"1": 0.939, "2": 0.928, "3": 0.881, "4": 0.85, "5": 0.912, "6": 0.869}, "thermal_diffusivity_at_300_k_mm2_per_s": 0.353, "by_temperature_w_per_m_k": {"100 K": 0.401, "150 K": 0.58, "200 K": 0.718, "250 K": 0.821, "300 K": 0.896, "400 K": 0.991, "500 K": 1.04, "600 K": 1.08}}, "minimum_thermal_conductivity": {"method": "Cahill and Pohl's formula, for comparison, with the speeds of sound from Voigt's averages of VASP's r²SCAN+rVV10 elastic constants. For those a learned potential proposed how the ions follow a strain.", "known_error": "For about 75 oxides and nitrides, the value at 300 K was a median 1.0 times the measured one, and 0.7 to 1.6 for eight in ten. Such cells' Young's moduli average about a fifth under the measured ones, so the speeds are probably a tenth low.", "longitudinal_and_transverse_speeds_km_per_s": [5.33, 2.79], "at_300_k_w_per_m_k": 1.0, "at_high_temperature_w_per_m_k": 1.2}, "thermodynamics": {"method": "Our harmonic sums over the same r²SCAN+rVV10 modes of our DFT code, at constant volume.", "known_error": "They weren't checked against measurements. They leave out anharmonicity, expansion, the glass transition and the configurational entropy.", "heat_capacity_j_per_g_k": {"100 K": 0.133, "150 K": 0.207, "200 K": 0.267, "250 K": 0.313, "300 K": 0.347, "400 K": 0.392, "500 K": 0.417, "600 K": 0.433}, "vibrational_entropy_at_300_k_j_per_k_and_mole_of_atoms": 18.4, "zero_point_energy_mev_per_atom": 72.7}, "vibrations": {"method": "Our sums over the same harmonic r²SCAN+rVV10 modes and Allen–Feldman diffusivities of our DFT code, with the cells pooled. A participation ratio is 1 where all atoms share a mode's energy equally.", "known_error": "They weren't checked against measurements. In four cells of various glasses, VASP's wavenumbers agreed within about 5 cm⁻¹ (root mean square). So small a cell describes the lowest band poorly, and overstates a localised mode's participation ratio.", "columns": ["per cent of the modes", "their mean diffusivity in mm²/s", "per cent of the conductivity at 300 K", "their mean participation ratio at Γ", "per cent of the infrared intensity at Γ, by the Born charges of every cell"], "by_wavenumber_per_cm": {"0 to 50": [1.3, 0.947, 4.8, 0.13, 0.2], "50 to 100": [6.3, 0.498, 12.0, 0.2, 0.6], "100 to 150": [8.7, 0.398, 13.0, 0.24, 1.5], "150 to 200": [8.0, 0.365, 10.7, 0.33, 3.3], "200 to 250": [7.7, 0.323, 8.7, 0.38, 6.2], "250 to 300": [7.4, 0.316, 7.9, 0.39, 9.2], "300 to 350": [7.4, 0.32, 7.5, 0.4, 11.9], "350 to 400": [7.3, 0.331, 7.2, 0.39, 12.4], "400 to 450": [7.2, 0.331, 6.5, 0.38, 9.9], "450 to 500": [6.9, 0.315, 5.6, 0.36, 9.7], "500 to 550": [6.4, 0.305, 4.6, 0.34, 8.5], "550 to 600": [5.8, 0.295, 3.6, 0.32, 8.3], "600 to 650": [4.5, 0.297, 2.6, 0.32, 6.2], "650 to 700": [4.1, 0.3, 2.1, 0.29, 3.5], "700 to 750": [4.0, 0.278, 1.7, 0.25, 2.9], "750 to 800": [3.2, 0.247, 1.1, 0.19, 2.1], "800 to 850": [2.2, 0.161, 0.4, 0.13, 1.8], "850 to 900": [1.2, 0.1, 0.1, 0.05, 1.2], "900 to 950": [0.4, 0.069, 0.0, 0.03, 0.5], "950 to 1000": [0.1, 0.064, 0.0, 0.02, 0.1]}}, "dielectric_response": {"method": "Perturbation theory in r²SCAN+rVV10 by our DFT code, on a shifted 2×2×2 mesh, with the ions' part from the harmonic modes at Γ. One soft mode can dominate that part in a cell, so these are medians over every cell.", "known_error": "These weren't themselves checked against measurements. In 356 oxide cells both constants were a median 2% above those of a method in VASP, whose static constant erred by about 25% against measured oxides. That one was 1.6 to 1.8 times too high for five of nine films with much La or Zr, and only 0.4 to 0.6 of the four highest measured constants, those of Nb₂O₅, SrTa₂O₆, LaLuO₃ and a bismuth borate.", "electronic_dielectric_constant": 4.1, "static_dielectric_constant": 18.8, "mean_born_charges_e": {"Al": 3.05, "Hf": 4.94, "O": -2.39, "Zr": 5.0}}, "run_times": ["r²SCAN+rVV10 relaxation, perturbation theory with a field and Allen–Feldman sums in our DFT code, 6 runs (98 to 103 atoms): 595 to 744 s each on 16 vCPUs (AMD EPYC)."]}